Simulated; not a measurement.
{"formula": "VGa2Al", "space_group": "I-4m2", "property": "optical response and colour of a metal", "method": {"name": "r²SCAN", "program": "dft", "known_error": "In our tests on 21 metals, its reflectance near 633 nm missed the measured one by 4 percentage points in the median, but by 19 to 28 in copper, TiN and AuAl₂, and in an earlier test by 38 in VN."}, "notes": ["The spectrum is that of independent particles, without local fields or spin–orbit coupling. The free electrons' damping isn't calculated, but taken as 0.1 eV. The transitions between bands are smeared by 0.1 eV, and their lifetimes, which would smooth peaks and dips, are left out.", "A reflectance is a flat surface's at normal incidence, and the colour is that of its mirror reflection in daylight. They and ε are means over polarisations. The film is free-standing and has that mean ε, and the sunlight is AM1.5G. The sphere is far smaller than the wavelength, and a value for a range is a mean over photon energy. The dip is the lowest clear local minimum from 390 to 750 nm, and its place is only rough."], "caution": "Some of these results are doubtful; see the notes after them.", "values": {"unscreened_plasma_energy_of_free_electrons_eV": null, "polarisation_of_plasmon_and_onset": "none, as they are those of the mean ε", "lowest_plasmon_eV": null, "interband_onset_eV": null, "reflectance_percent": {"450 nm": 53, "550 nm": 55, "633 nm": 52, "650 nm": 52}, "permittivity_at_633_nm": {"ε1": 20, "ε2": 22}, "dip_in_reflectance": {"wavelength_nm": 400, "reflectance_percent": 48}, "interband_ε2": {"0.5 eV": 14, "0.75 eV": 15, "1 eV": 15, "1.25 eV": 16, "1.5 eV": 20, "2 eV": 22, "3 eV": 21, "5 eV": 21}, "colour_CIELAB": {"L*": 79, "a*": -3, "b*": 1, "C*": 3}, "sunlight_absorbed_by_an_opaque_piece_percent": 48, "daylight_through_a_10_nm_film_percent": 15, "width_of_hyperbolic_range_eV": 0.0, "absorption_of_a_small_sphere_in_water_um2_per_um3": {"400 to 700 nm": 7.3, "700 to 1350 nm": 2.0}, "mean_interband_ε2_from_800_to_2500_nm": 16}, "structure": {"cell": {"a": 3.7, "c": 8.375}, "sites": [["V", "2a", 0, 0, 0], ["Ga", "2b", 0, 0, 0.5], ["Ga", "2c", 0, 0.5, 0.25], ["Al", "2d", 0, 0.5, 0.75]], "relaxed_in": "r²SCAN", "starting_structure": "a calculated one from the Alexandria database"}, "ground_state": {"method": "r²SCAN", "program": "dft", "energy_above_hull_meV_per_atom": 20, "magnetic_order": "none"}, "notes_on_the_results": {"notes": ["In this method it is a semimetal, whose few free carriers depend on how the Fermi level is smeared. Their plasma energy comes out about 1.5 eV (1.5 across c and 1.4 along c), which is too rough to count as a value, and the plasmon gets none either.", "Up to 8 eV, the mean ε₂ of the transitions between bands has local peaks of 26 at 1.7 eV, 32 at 2.4 eV and 30 at 4.0 eV. It is already over 1 at 0.3 eV, the lowest energy that is looked at, so no onset is given.", "At 633 nm, depending on the polarisation, it reflects 50% across c and 57% along c, a contrast of 8 points by the unrounded values.", "The absorption of a small sphere of it in water has no strong, clear peak between 0.5 and 5 eV, but rises to 26 μm² per μm³ by 5 eV. The sphere's plasmon needs ε₁ near −3.5 and a small ε₂.", "From 4.12 eV to 4.45 eV, ε₁ is negative for one polarisation and positive for another. But to count as hyperbolic it has to be larger in size than ε₂ in both, and no such range is 0.05 eV wide. Within that stretch it comes nearest at 4.31 eV, where ε is −4.1 + 28i across c and 4.8 + 32i along c."]}, "run_times": {"this_property": ["r²SCAN single point with independent-particle optics (4 atoms, 1,152 k-points, 24 empty bands, k·p interpolation between the k-points): 5.7 min on 4 vCPUs (AMD EPYC)."]}}